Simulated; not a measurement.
{"formula": "ScRhSn2", "space_group": "Cmcm", "property": "Bader charges", "method": {"name": "r²SCAN, with Bader's analysis of the density", "program": "our DFT code", "known_error": "In our tests on over 100 crystals, our DFT code's and VASP's mean charges of an element differed by 0.01 e in the median, and by about 0.3 e at most, in perchlorates, where our DFT code's match a calculation with all the electrons."}, "notes": ["A Bader charge is not an oxidation state: in a salt it's usually smaller, and in an alloy it also counts how the atoms share the space.", "Our own script averages the atoms' charges, and gives any maximum of the density on a bond between two like atoms of a non-metal or metalloid to those atoms.", "Electrons between the atoms, as in an electride, count as an atom's unless the density has a maximum there.", "The values leave out spin–orbit coupling.", "The remaining notes are on the crystal's structure and ground state.", "r²SCAN puts grey tin, the reference for Sn, about 0.1 eV per atom too far below white tin, the metal (against the real difference in Mehl et al., arXiv:2010.07168). So a metal's formation energy can be about 0.1 eV too high for each Sn atom, as our fit to measured intermetallics also finds, with a wide scatter. That changes its energy above the hull only where elemental Sn is a competing phase."], "values": {"mean_charges_e": {"Sc": 1.52, "Rh": -1.24, "Sn": -0.14}, "mean_basin_volumes_Å3": {"Sc": 12.7, "Rh": 21.9, "Sn": 23.4}}, "structure": {"cell": {"a": 4.311, "b": 10.609, "c": 7.114}, "sites": [["Sc", "4c", 0, 0.0701, 0.25], ["Rh", "4c", 0, 0.8056, 0.25], ["Sn", "8f", 0, 0.3623, 0.0363]], "relaxed_in": "r²SCAN", "starting_structure": "a calculated one from the Alexandria database"}, "ground_state": {"method": "r²SCAN", "program": "our DFT code", "energy_above_hull_meV_per_atom": 45, "magnetic_order": "none"}, "run_times": {"this_property": ["Our DFT code, r²SCAN single point with Bader charges (8 atoms, 576 k-points): 23 s on 4 vCPUs (AMD EPYC)."]}}